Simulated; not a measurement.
{"formula": "In3GaAs4", "space_group": "P-43m", "property": "vacancy", "of": {"defect": "As vacancy", "charge": 0}, "method": {"name": "r²SCAN+rVV10 supercell, relaxed in a fixed cell", "program": "dft", "known_error": "In 25 pure metals the vacancy's energy was 0.3 eV from the measured one on average and up to 1.1 eV off, and five vacancies other than O's in compounds with a gap were 0.2 to 1.1 eV too low; no alloy or metallic compound was checked, and of magnetic compounds only two oxides, whose O vacancies were 0.3 and 0.9 eV too high."}, "notes": ["It is in a supercell of 64 atoms that repeats every 11.9 Å.", "In the compound the chemical potential of As is at most its element's, and wherever it is lower, the vacancy costs less by as much.", "This functional tends to spread electrons that may really be localised, with a distortion and a deep level, and no starting structure was made to localise one.", "Only the neutral defect was calculated, though in a crystal with a gap a charged one may cost less."], "caution": "Some of these results are doubtful; see the notes after them.", "values": {"formation_energy_with_its_atom_put_in_its_element_eV": 2.45, "the_same_with_no_atom_moved_eV": 2.9, "element_as": "grey As (space group R-3m)", "change_of_net_moment_muB": null}, "structure": {"cell": {"a": 5.973}, "sites": [["In", "3c", 0, 0.5, 0.5], ["Ga", "1a", 0, 0, 0], ["As", "4e", 0.2395, 0.2395, 0.2395]], "relaxed_in": "r²SCAN+rVV10", "starting_structure": "an ordered model of a disordered alloy, made by putting other elements into a structure from the Materials Project or the Crystallography Open Database and relaxing it with the learned potential PET-OMat"}, "ground_state": {"method": "r²SCAN+rVV10", "program": "dft", "energy_above_hull_meV_per_atom": 15, "magnetic_order": "none"}, "notes_on_the_results": {"notes": ["In the unrelaxed cell, electrons or holes crowd the bands, for which our own rough estimate has taken 0.49 eV off. Without such corrections, relaxing gains 0.58 eV.", "Relaxing moves the nearest atoms: 1 Ga by 0.54 Å outwards; 3 In by 0.42 Å inwards on average. The distances that shorten by 0.4 Å or more, to under 3.6 Å, are 3 In–In from 4.22 to 3.42 Å.", "It has no moment in this cell, where both spins share an odd number of electrons equally, though a lone vacancy would have at least one unpaired. The crystal's gap in r²SCAN+rVV10 is 0.26 eV, and the vacancy leaves 1.0 electrons in the conduction band or near it. Electrons or holes crowd the band of so small a cell, and an estimate of that, 0.44 eV, has been taken off the energy. Even so, the vacancy's energy can lie 0.5 eV from a lone one's.", "A learned potential (PET-OMat) gave DFT its first guess, and found no other low minimum by pushing the atoms around this vacancy. From the undistorted crystal, DFT reached the same energy.", "The remaining notes are on the crystal's structure and ground state.", "In r²SCAN+rVV10, a gap as narrow as this crystal's is often half the real one, or less."]}, "run_times": {"this_property": ["The learned potential PET-OMat, relaxations of a supercell with a vacancy (63 atoms, 1 defect position): 41 s on 16 vCPUs (AMD EPYC).", "r²SCAN+rVV10 relaxation in a fixed cell, 3 runs (2×2×2 k-mesh): from 26 s (64 atoms, 4 steps) to 57 s (63 atoms, 8 steps) on 16 vCPUs (AMD EPYC), summing to 2.1 min.", "r²SCAN+rVV10 single point, 6 runs (63 atoms): from 28 s (2×2×2 k-mesh) to 62 s (32 k-points) on 16 vCPUs (AMD EPYC), summing to 4.8 min.", "r²SCAN+rVV10 single point (8 atoms, 4×4×4 k-mesh): 9 s on 4 vCPUs (AMD EPYC).", "Together these used 2.0 vCPU-hours.", "Its runs, timed or not, include those on the perfect crystal, but not any shared ones behind its element's energy."]}}